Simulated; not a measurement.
{"formula": "Cs2KAl3F12", "space_group": "R-3m", "property": "lattice thermal conductivity", "of": {"temperature_K": 300}, "method": {"name": "harmonic phonons by finite displacements in r²SCAN", "program": "Our DFT code for the forces and phonopy 4.13 for the interpolation, with our own scripts for the force constants and sums", "known_error": "In our tests of r²SCAN, 11 of 136 crystals with a measured structure had an imaginary mode, and in 7 crystals whose lowest mode was at 20i to 73i cm⁻¹, VASP's lay within 9 cm⁻¹ of it."}, "notes": ["Wavevectors q are in the reciprocal axes of the conventional cell.", "The remaining notes are on the crystal's structure and ground state.", "The gap of a halide in r²SCAN is typically 25 to 35% too narrow, by our tests."], "caution": "Some of these results are doubtful; see the notes after them.", "values": {"conductivity_W_per_m_K": null}, "structure": {"cell": {"a": 7.07, "c": 18.76}, "sites": [["Cs", "6c", 0, 0, 0.3829], ["K", "3a", 0, 0, 0], ["Al", "9d", 0.5, 0, 0.5], ["F", "18h", 0.1244, 0.8756, 0.1597], ["F", "18h", 0.1541, 0.8459, 0.7402]], "relaxed_in": "r²SCAN", "starting_structure": "a calculated one from the Materials Cloud three-dimensional crystals database, as copied in the data set Massive Atomic Diversity"}, "ground_state": {"method": "r²SCAN", "program": "our DFT code", "energy_above_hull_meV_per_atom": 0, "magnetic_order": "none"}, "notes_on_the_results": {"notes": ["No conductivity was calculated, since the Boltzmann equation needs every phonon to be real.", "There are imaginary modes at 2 of the 4 wavevectors that were calculated. The lowest calculated mode is 27i cm⁻¹ at q = (0, 0, 3/2). It has 51% of its kinetic energy on F and 44% on Cs, and moves the atoms mostly perpendicular to c. F moves furthest. So the crystal would distort at 0 K, unless zero-point motion prevents it. Heat can make such a structure stable, which harmonic phonons can't show."]}, "run_times": {"this_property": ["Our DFT code, r²SCAN single point (18 atoms, 4×4×4 k-mesh): 11 s on 4 vCPUs (AMD EPYC).", "Our DFT code, r²SCAN single point, 56 runs: from 7 s (18 atoms, 4×4×4 k-mesh) to 23 s (36 atoms, 32 k-points) on 16 vCPUs (AMD EPYC), summing to 13 min.", "Our DFT code, r²SCAN DFPT permittivity and Born charges with their ground state (18 atoms, 50 k-points, further k-points of its own for the field's response): 13 s on 16 vCPUs (AMD EPYC).", "phonopy, phonon spectrum and thermal properties from given force constants (18 atoms): 14 s on 4 vCPUs (Intel Xeon).", "phonopy, phonon density of states from given force constants (18 atoms): 5 s on 4 vCPUs (Intel Xeon).", "Together these used 3.5 vCPU-hours."]}}